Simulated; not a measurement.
{"formula": "NaNpVCl6", "space_group": "P-31c", "property": "Bader charges", "method": {"name": "r²SCAN+U (U = 1 eV on Np and 1 eV on V), with Bader's analysis of the density", "program": "our DFT code", "known_error": "In our tests on over 100 crystals, our DFT code's and VASP's mean charges of an element differed by 0.01 e in the median, and by about 0.3 e at most, in perchlorates, where our DFT code's match a calculation with all the electrons."}, "notes": ["A Bader charge is not an oxidation state: in a salt it's usually smaller, and in an alloy it also counts how the atoms share the space.", "Our own script averages the atoms' charges, and gives any maximum of the density on a bond between two like atoms of a non-metal or metalloid to those atoms.", "The values leave out spin–orbit coupling.", "The remaining notes are on the crystal's structure and ground state.", "The ground state's moments on neptunium are the spins alone, without the orbital moments that spin–orbit coupling brings. The real moments on neptunium, and their order, may be quite different, or they may vanish.", "In our tests on five chlorides and bromides, the gap in r²SCAN with a U was up to 1.5 eV too narrow.", "r²SCAN+U can choose the wrong magnetic order, or give one to a crystal that really has none."], "caution": "The crystal's structure or ground state is in some doubt; see the notes after the results.", "values": {"mean_charges_e": {"Na": 0.9, "Np": 2.11, "V": 1.46, "Cl": -0.74}, "mean_basin_volumes_Å3": {"Na": 9.8, "Np": 21.2, "V": 11.5, "Cl": 32.6}}, "structure": {"cell": {"a": 6.692, "c": 12.358}, "sites": [["Na", "2b", 0, 0, 0], ["Np", "2c", "1/3", "2/3", 0.25], ["V", "2d", "2/3", "1/3", 0.25], ["Cl", "12i", 0.0284, 0.3643, 0.6298]], "relaxed_in": "r²SCAN+U (U = 1 eV on Np and 1 eV on V)", "starting_structure": "a calculated one from the Alexandria database"}, "ground_state": {"method": "r²SCAN+U", "program": "our DFT code", "energy_above_hull_meV_per_atom": 50, "magnetic_order": "ferromagnetic", "kind_of_order_is_decided_in_this_method": false}, "notes_on_the_results": {"notes": ["The remaining notes are on the crystal's structure and ground state.", "The magnetic order is undecided, since the lowest states are too close to rank with confidence."]}, "run_times": {"this_property": ["Our DFT code, r²SCAN+U single point with Bader charges (18 atoms, 108 k-points, spin-polarised): 34 s on 16 vCPUs (Intel Xeon)."]}}